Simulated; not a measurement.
{"material": "P6/mmm NbB₂(10-11) on I4/mcm Ta₂Ni(110)", "family": "joints between two conductors", "design": {"substrate": "Ta2Ni", "film": "NbB2", "fit": 1}, "method": "One abrupt interface between two stoichiometric slabs in vacuum, at 0 K, with the film strained to the substrate. Indices are on the axes of each space group's standard setting. Each crystal was relaxed beforehand in r²SCAN+rVV10 in VASP. The learned potential PET-MAD ranked its faces and endings, and with D3 chose the arrangement, and but for magnetic metals and some other magnets set the film's thinning and inner displacements and each slab's far face, which DFT holds as they are. r²SCAN+rVV10 in our DFT code (PAW, 480 eV, dipole correction) relaxed up to 6 Å on each side of the interface, and the same atoms of each slab alone, for up to three pairs of endings. The values are those of the pair with the highest work of separation less the cost of its two cuts, which is the potential's less what the bare slabs gain in DFT.", "check_against_measurements": {"summary": "The works were compared with published values for 30 pairs. The 6 pairs of solid elements, whose values rest on estimated surface energies, were 0.27 J/m² off (root mean square), but the 24 of a metal on a carbide, nitride or boride, mostly measured as liquid drops and then raised by 28% (the median by which the solid metals' calculated surface energies exceed their liquids' measured surface tensions), were 1.3 J/m² too high on average, and their differences hardly beat predicting none (1.15 against 1.26 J/m²). The work functions of 41 faces, nearly all of elements, were 0.31 eV off, and 0.11 eV too low on average. Works between other compounds, and the distance, are unchecked. About a fifth of the library was added after this comparison: most of its magnets, ordered alloys and semimetals, every crystal of over 24 atoms, and those with Pr, Nd or a noble gas.", "properties": {"work of separation": {"bar": "missed, with an error in a change of 1.18 J/m², against a bar of 0.45 and 1.44 for predicting no change", "least_change_taken_as_resolved": "1.45 J/m²"}, "contact potential": {"bar": "missed, with an error in a change of 0.41 eV, against a bar of 0.30 and 0.82 for predicting no change", "least_change_taken_as_resolved": "0.45 eV"}}}, "warnings": ["Nothing tests how far the two crystals would react in time, or whether this interface could be grown. Other faces, endings or oxygen contents can give very different values."], "substrate": {"formula": "Ta2Ni", "space_group": "I4/mcm", "lattice_lengths_A": [6.167, 6.167, 4.831], "face": "(110)", "cells_in_the_ending": 1, "outer_planes_before_relaxing": "Ta₂, Ta at 1.4 Å, Ni₂ at 2.2 Å, Ta at 3.0 Å", "on_the_relaxed_bare_face": "each element's outermost atom lies at a depth of 0.0 Å for Ta and 2.1 Å for Ni", "bare_work_function_eV": 3.96}, "film": {"formula": "NbB2", "space_group": "P6/mmm", "lattice_lengths_A": [3.098, 3.098, 3.32], "face": "(10-11)", "cells_in_the_ending": 1, "outer_planes_before_relaxing": "B, Nb at 0.3 Å, B at 0.7 Å, B at 2.1 Å", "on_the_relaxed_bare_face": "each element's outermost atom lies at a depth of 0.0 Å for B and 0.4 Å for Nb", "note": "The lattice lengths are the unstrained crystal's, and the bare levels the strained film's.", "bare_work_function_eV": 4.41}, "fit": "5 cells of NbB₂(10-11) on 3 of Ta₂Ni(110), with [4-51-3] along [1-13], in 63.2 Å² and 144 atoms; the film is strained by −0.1% and −4.4% in the plane and +1.1% along its normal", "values": {"work_of_separation_J_per_m2": 4.76, "shortest_distance_across_A": 2.23, "contact_potential_eV": 0.45}, "standard_errors": {}, "definitions": {"work_of_separation_J_per_m2": "The energy to part the interface into two relaxed slabs, with the film still strained.", "shortest_distance_across_A": "The shortest distance between an atom of the substrate and one of the film.", "contact_potential_eV": "The film's work function less the substrate's, on the bare faces that join."}, "search": ["the learned potential PET-MAD, with D3's dispersion, relaxed 30 placings of 3 pairs of endings, and has a work of separation of 5.29 J/m² for this one", "Ta₂Ni ends, before relaxing and in one cell of its face, in Ta₂, Ta at 1.4 Å, Ni₂ at 2.2 Å, Ta at 3.0 Å", "NbB₂ ends, before relaxing and in one cell of its face, in B, Nb at 0.3 Å, B at 0.7 Å, B at 2.1 Å"], "other_endings": ["in the same DFT with Ta₂Ni ending in Ni₂, Ta at 0.8 Å, Ta₂ at 2.2 Å, which ranks 0.83 J/m² behind: contact potential +0.05 eV and work of separation 4.12 J/m², with a bare work function of 4.36 eV for Ta₂Ni and B–Ni nearest across (its joined cell's furthest atom, of Ni, moved 1.16 Å)", "in the same DFT with Ta₂Ni ending in Ta, Ni₂ at 0.8 Å, Ta at 1.6 Å, Ta₂ at 3.0 Å, which ranks 0.85 J/m² behind: contact potential +0.34 eV and work of separation 3.90 J/m², with a bare work function of 4.08 eV for Ta₂Ni and B–Ta nearest across (its joined cell's furthest atom, of Ni, moved 0.68 Å)"], "bonding": "shortest distance across 2.23 Å (B–Ta, the film's atom first); contacts within 1.17 times their covalent radii and 0.7 Å of both atoms' shortest: B–Ta 25.3 per nm² at 2.23–2.81 Å, Nb–Ta 11.1 per nm² at 2.88–3.48 Å", "structure": {"cell_A": [[7.247, 4.36, 0.0], [-7.247, 4.36, 0.0], [0.0, 0.0, 38.4]], "symbols": "Ta Ni Ni Ta Ta Ta Ta Ni Ni Ta Ta Ta Ta Ni Ni Ta Ta Ta Ta Ni Ni Ta Ta Ta Ta Ni Ni Ta Ta Ta Ta Ni Ni Ta Ta Ta Ta Ni Ni Ta Ta Ta Ta Ni Ni Ta Ta Ta Ta Ni Ni Ta Ta Ta B Nb B B Nb B B Nb B B Nb B B Nb B B Nb B B Nb B B Nb B B Nb B B Nb B B Nb B B Nb B B Nb B B Nb B B Nb B B Nb B B Nb B B Nb B B Nb B B Nb B B Nb B B Nb B B Nb B B Nb B B Nb B B Nb B B Nb B B Nb B B Nb B B Nb B", "substrate_atoms": 54, "positions_from_the_learned_potential_A": [[-0.0, 6.54, 7.06], [-3.63, 4.36, 7.51], [-6.04, 4.36, 7.51], [2.41, 6.54, 8.39], [-0.0, 7.93, 9.72], [-0.0, 5.16, 9.72], [2.42, 6.54, 11.1], [-6.04, 4.36, 11.87], [-3.62, 4.36, 11.87], [-0.0, 6.54, 12.66], [-4.83, 3.57, 14.05], [2.4, 5.16, 14.02], [0.02, 6.53, 15.46], [-3.64, 4.37, 16.23], [-6.0, 4.38, 16.24], [2.39, 6.54, 17.15], [0.2, 7.89, 18.4], [-0.19, 5.08, 18.44], [2.41, 2.18, 7.06], [6.04, 4.36, 7.51], [3.62, 4.36, 7.51], [-2.42, 6.54, 8.39], [2.41, 3.57, 9.72], [-4.83, 5.16, 9.72], [-2.42, 6.54, 11.1], [3.62, 4.36, 11.87], [6.04, 4.36, 11.87], [2.42, 2.18, 12.66], [4.84, 3.56, 14.02], [-2.42, 5.15, 14.04], [2.41, 2.17, 15.42], [6.11, 4.31, 16.18], [3.64, 4.37, 16.11], [-2.41, 6.51, 17.05], [2.37, 3.68, 18.13], [-4.78, 5.38, 18.39], [-2.42, 2.18, 7.06], [1.21, 4.36, 7.51], [-1.21, 4.36, 7.51], [-0.0, 2.18, 8.39], [-2.42, 3.57, 9.72], [4.83, 5.16, 9.72], [0.0, 2.18, 11.1], [-1.21, 4.36, 11.87], [1.21, 4.36, 11.87], [-2.42, 2.18, 12.66], [-0.01, 3.56, 14.03], [0.02, 0.8, 14.04], [-2.42, 2.19, 15.42], [1.16, 4.39, 16.16], [-1.23, 4.35, 16.2], [0.0, 2.19, 17.08], [-2.47, 3.42, 18.26], [4.91, 5.0, 18.14], [-1.3, 3.75, 31.34], [-0.51, 1.52, 30.93], [-2.56, 2.76, 30.91], [-3.49, 3.32, 29.28], [-1.21, 3.69, 28.92], [-3.25, 4.92, 28.58], [-1.31, 2.02, 27.18], [-3.35, 3.25, 26.82], [-1.04, 3.6, 26.47], [-2.0, 4.18, 25.07], [-1.13, 1.92, 24.71], [-3.18, 3.14, 24.36], [0.22, 2.86, 22.93], [-1.83, 4.09, 22.61], [-0.98, 1.86, 22.27], [-1.93, 2.45, 20.74], [0.34, 2.77, 20.43], [-1.66, 4.07, 20.22], [4.5, 5.5, 31.34], [5.29, 3.26, 30.93], [3.24, 4.5, 30.91], [2.31, 5.06, 29.28], [4.59, 5.44, 28.92], [2.55, 6.66, 28.58], [4.49, 3.76, 27.18], [2.44, 4.99, 26.82], [4.76, 5.34, 26.47], [3.8, 5.92, 25.07], [4.66, 3.66, 24.72], [2.62, 4.89, 24.36], [6.0, 4.61, 23.01], [3.98, 5.82, 22.57], [4.82, 3.55, 22.31], [3.82, 4.19, 20.21], [6.09, 4.55, 20.7], [4.06, 5.87, 20.12], [-5.65, 4.62, 31.34], [2.39, 6.75, 30.93], [0.34, 7.99, 30.91], [6.66, 4.19, 29.28], [-5.55, 4.56, 28.92], [-0.35, 1.43, 28.58], [1.59, 7.25, 27.18], [6.79, 4.12, 26.82], [-5.39, 4.47, 26.47], [0.9, 0.69, 25.07], [1.75, 7.15, 24.73], [-0.29, 8.38, 24.38], [-4.14, 3.73, 22.99], [-6.18, 4.96, 22.63], [1.9, 7.06, 22.3], [0.91, 7.64, 20.88], [-4.04, 3.64, 20.64], [-6.1, 4.83, 20.2], [3.05, 2.88, 31.34], [-3.41, 5.01, 30.93], [1.79, 1.89, 30.91], [0.86, 2.45, 29.28], [3.14, 2.82, 28.92], [1.1, 4.05, 28.58], [-4.21, 5.5, 27.18], [0.99, 2.37, 26.82], [3.31, 2.73, 26.47], [2.35, 3.31, 25.07], [-4.03, 5.41, 24.72], [1.17, 2.28, 24.35], [-2.69, 6.34, 22.94], [2.53, 3.2, 22.58], [-3.88, 5.32, 22.25], [2.39, 1.48, 20.83], [-2.56, 6.3, 20.39], [2.61, 3.04, 20.22], [0.15, 6.37, 31.34], [0.94, 4.14, 30.93], [-1.11, 5.38, 30.91], [-2.04, 5.94, 29.28], [0.24, 6.31, 28.92], [-1.8, 7.53, 28.58], [0.14, 4.63, 27.18], [-1.9, 5.86, 26.82], [0.41, 6.22, 26.47], [-0.55, 6.79, 25.07], [0.31, 4.54, 24.71], [-1.74, 5.76, 24.37], [1.68, 5.46, 22.96], [-0.39, 6.7, 22.64], [0.49, 4.44, 22.23], [-0.48, 5.05, 20.86], [1.8, 5.44, 20.55], [-0.25, 6.62, 20.24]], "relaxed_positions_A": [[-0.0, 6.54, 7.06], [-3.63, 4.36, 7.51], [-6.04, 4.36, 7.51], [2.41, 6.54, 8.39], [-0.0, 7.93, 9.72], [-0.0, 5.16, 9.72], [2.42, 6.54, 11.1], [-6.04, 4.36, 11.87], [-3.62, 4.36, 11.87], [0.0, 6.54, 12.66], [-4.83, 3.58, 14.06], [2.4, 5.16, 14.01], [0.02, 6.53, 15.48], [-3.64, 4.37, 16.26], [-6.0, 4.36, 16.27], [2.39, 6.55, 17.2], [0.2, 7.9, 18.45], [-0.2, 5.09, 18.49], [2.41, 2.18, 7.06], [6.04, 4.36, 7.51], [3.62, 4.36, 7.51], [-2.42, 6.54, 8.39], [2.41, 3.57, 9.72], [-4.83, 5.16, 9.72], [-2.42, 6.54, 11.1], [3.62, 4.36, 11.87], [6.04, 4.36, 11.87], [2.42, 2.18, 12.66], [4.84, 3.56, 14.01], [-2.42, 5.14, 14.05], [2.41, 2.18, 15.43], [6.11, 4.31, 16.18], [3.63, 4.35, 16.13], [-2.42, 6.48, 17.09], [2.36, 3.69, 18.17], [-4.81, 5.38, 18.42], [-2.42, 2.18, 7.06], [1.21, 4.36, 7.51], [-1.21, 4.36, 7.51], [-0.0, 2.18, 8.39], [-2.42, 3.57, 9.72], [4.83, 5.16, 9.72], [0.0, 2.18, 11.1], [-1.21, 4.36, 11.87], [1.21, 4.36, 11.87], [-2.42, 2.18, 12.66], [-0.01, 3.57, 14.03], [0.01, 0.79, 14.04], [-2.43, 2.18, 15.44], [1.16, 4.4, 16.18], [-1.23, 4.35, 16.22], [0.02, 2.2, 17.1], [-2.48, 3.41, 18.3], [4.93, 5.01, 18.17], [-1.27, 3.75, 31.44], [-0.48, 1.52, 31.03], [-2.53, 2.76, 31.01], [-3.45, 3.32, 29.38], [-1.17, 3.69, 29.02], [-3.22, 4.92, 28.68], [-1.27, 2.01, 27.28], [-3.32, 3.24, 26.92], [-1.01, 3.6, 26.57], [-1.96, 4.17, 25.17], [-1.12, 1.93, 24.82], [-3.15, 3.14, 24.43], [0.22, 2.86, 23.01], [-1.83, 4.1, 22.69], [-0.99, 1.86, 22.35], [-1.97, 2.45, 20.83], [0.32, 2.77, 20.52], [-1.68, 4.07, 20.27], [4.53, 5.49, 31.44], [5.32, 3.26, 31.03], [3.27, 4.5, 31.01], [2.34, 5.06, 29.38], [4.63, 5.43, 29.02], [2.58, 6.66, 28.68], [4.52, 3.76, 27.28], [2.48, 4.99, 26.92], [4.79, 5.34, 26.57], [3.83, 5.92, 25.17], [4.68, 3.66, 24.83], [2.64, 4.89, 24.44], [6.0, 4.62, 23.09], [3.98, 5.84, 22.69], [4.81, 3.57, 22.4], [3.79, 4.2, 19.99], [6.07, 4.55, 20.78], [4.03, 5.87, 20.2], [-5.61, 4.62, 31.44], [2.42, 6.75, 31.03], [0.37, 7.99, 31.01], [6.69, 4.19, 29.38], [-5.52, 4.56, 29.02], [-0.32, 1.43, 28.68], [1.62, 7.24, 27.28], [6.83, 4.11, 26.92], [-5.36, 4.47, 26.57], [0.93, 0.69, 25.17], [1.77, 7.16, 24.82], [-0.26, 8.39, 24.46], [-4.14, 3.74, 23.06], [-6.18, 4.95, 22.71], [1.91, 7.07, 22.38], [0.9, 7.66, 20.94], [-4.05, 3.67, 20.7], [-6.13, 4.86, 20.27], [3.08, 2.88, 31.44], [-3.38, 5.01, 31.03], [1.82, 1.88, 31.01], [0.89, 2.44, 29.38], [3.18, 2.82, 29.02], [1.13, 4.04, 28.68], [-4.17, 5.5, 27.28], [1.03, 2.37, 26.92], [3.34, 2.72, 26.57], [2.38, 3.3, 25.17], [-4.01, 5.41, 24.82], [1.2, 2.28, 24.43], [-2.68, 6.35, 23.02], [2.52, 3.2, 22.7], [-3.88, 5.33, 22.32], [2.38, 1.5, 20.9], [-2.58, 6.33, 20.47], [2.6, 3.09, 20.33], [0.18, 6.36, 31.44], [0.97, 4.13, 31.03], [-1.08, 5.37, 31.01], [-2.01, 5.93, 29.38], [0.28, 6.3, 29.02], [-1.77, 7.53, 28.68], [0.18, 4.63, 27.28], [-1.87, 5.86, 26.92], [0.44, 6.21, 26.57], [-0.51, 6.79, 25.17], [0.34, 4.53, 24.8], [-1.71, 5.76, 24.45], [1.69, 5.46, 23.04], [-0.38, 6.7, 22.71], [0.48, 4.44, 22.31], [-0.49, 5.05, 20.92], [1.8, 5.42, 20.64], [-0.27, 6.63, 20.29]], "largest_force_eV_per_A": 0.066}, "run_times": ["structure search with the learned potential PET-MAD and D3 (144 atoms): 252 s on 16 vCPUs (Intel Xeon).", "r²SCAN+rVV10 relaxation of a slab in our DFT code, 7 runs (54 to 144 atoms): 62 to 992 s each on 16 vCPUs (AMD EPYC, Intel Xeon).", "r²SCAN+rVV10 single point of a slab in our DFT code, 7 runs (54 to 144 atoms): 40 to 298 s each on 16 vCPUs (AMD EPYC, Intel Xeon)."]}